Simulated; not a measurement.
{"formula": "Gd2O3", "space_group": "C2/m", "property": "shifts of the vibrations at Γ with pressure", "method": {"name": "harmonic modes at Γ, from force constants by displacements in r²SCAN, in cells with 2% less and more volume, with the shape and atoms relaxed, in the same magnetic order", "program": "The DFT code, with our own scripts for the modes and their slopes", "known_error": "We haven't tested a magnet's slopes against measurement, but in 14 insulators without moments, half of 62 measured slopes, all under 10 cm⁻¹ per GPa, were met within 0.4."}, "notes": ["A Grüneisen parameter is −d ln ν/d ln V, and a slope is that times the frequency over the bulk modulus, both at zero pressure and 0 K.", "In our tests, two codes' Grüneisen parameters differed by up to 0.15 for lines above 170 cm⁻¹, and mostly by up to 0.4 for those from 90 to 150, and none under 90 was compared. For a line near 90 cm⁻¹ that pressure softens fast, they were −5.9 and −4.4.", "Polar modes are taken at their transverse frequencies.", "The cell's angles change too, so the axes' changes needn't add up to the volume's.", "The remaining notes are on the crystal's structure and ground state.", "A real form can lie above another if it is made at high pressure or temperature. DFT can also misrank two forms, as r²SCAN puts rutile above anatase, and hcp Co above bcc.", "The gap in r²SCAN is typically 20 to 30% too narrow, by our tests.", "r²SCAN can choose the wrong magnetic order, or give one to a crystal that really has none."], "caution": "The crystal's structure or ground state is in some doubt; see the notes after the results.", "structure": {"cell": {"a": 14.123, "b": 3.563, "c": 8.756, "beta": 100.09}, "sites": [["Gd", "4i", 0.1349, 0, 0.4883], ["Gd", "4i", 0.1905, 0, 0.1377], ["Gd", "4i", 0.4669, 0, 0.1871], ["O", "2a", 0, 0, 0], ["O", "4i", 0.0281, 0, 0.6565], ["O", "4i", 0.2954, 0, 0.3754], ["O", "4i", 0.3249, 0, 0.0288], ["O", "4i", 0.3719, 0, 0.7165]], "relaxed_in": "r²SCAN", "starting_structure": "a calculated one from the Materials Project"}, "values": {"highest_mode_slope_cm-1_per_GPa": 4.5, "highest_mode_gruneisen_parameter": 1.09, "least_gruneisen_parameter_of_modes_from_50_cm-1": -2.4, "modes": [{"frequency_cm-1": 68, "symmetry": "Bg", "allowed_in": "Raman", "gruneisen_parameter": 1.7, "slope_cm-1_per_GPa": 0.8, "kinetic_energy_and_motion": "Gd 94%"}, {"frequency_cm-1": 70, "symmetry": "Au", "allowed_in": "infrared", "gruneisen_parameter": 1.9, "slope_cm-1_per_GPa": 0.9, "kinetic_energy_and_motion": "Gd 92%"}, {"frequency_cm-1": 70, "symmetry": "Bu", "allowed_in": "infrared", "gruneisen_parameter": -2.4, "slope_cm-1_per_GPa": -1.2, "kinetic_energy_and_motion": "Gd 74%, O 26%"}, {"frequency_cm-1": 84, "symmetry": "Ag", "allowed_in": "Raman", "gruneisen_parameter": 1.2, "slope_cm-1_per_GPa": 0.7, "kinetic_energy_and_motion": "Gd 96%"}, {"frequency_cm-1": 97, "symmetry": "Bg", "allowed_in": "Raman", "gruneisen_parameter": 1.8, "slope_cm-1_per_GPa": 1.2, "kinetic_energy_and_motion": "Gd 97%"}, {"frequency_cm-1": 98, "symmetry": "Au", "allowed_in": "infrared", "gruneisen_parameter": 1.8, "slope_cm-1_per_GPa": 1.2, "kinetic_energy_and_motion": "Gd 97%"}, {"frequency_cm-1": 102, "symmetry": "Bu", "allowed_in": "infrared", "gruneisen_parameter": 1.6, "slope_cm-1_per_GPa": 1.1, "kinetic_energy_and_motion": "Gd 94%"}, {"frequency_cm-1": 108, "symmetry": "Ag", "allowed_in": "Raman", "gruneisen_parameter": 1.1, "slope_cm-1_per_GPa": 0.8, "kinetic_energy_and_motion": "Gd 94%"}, {"frequency_cm-1": 115, "symmetry": "Bg", "allowed_in": "Raman", "gruneisen_parameter": 1.0, "slope_cm-1_per_GPa": 0.8, "kinetic_energy_and_motion": "Gd 98%"}, {"frequency_cm-1": 120, "symmetry": "Ag", "allowed_in": "Raman", "gruneisen_parameter": 1.2, "slope_cm-1_per_GPa": 1.0, "kinetic_energy_and_motion": "Gd 90%"}, {"frequency_cm-1": 130, "symmetry": "Bu", "allowed_in": "infrared", "gruneisen_parameter": 3.9, "slope_cm-1_per_GPa": 3.5, "kinetic_energy_and_motion": "Gd 63%, O 37%"}, {"frequency_cm-1": 154, "symmetry": "Ag", "allowed_in": "Raman", "gruneisen_parameter": 0.9, "slope_cm-1_per_GPa": 1.0, "kinetic_energy_and_motion": "Gd 77%, O 23%"}, {"frequency_cm-1": 169, "symmetry": "Bu", "allowed_in": "infrared", "gruneisen_parameter": 1.7, "slope_cm-1_per_GPa": 2.1, "kinetic_energy_and_motion": "Gd 61%, O 39%"}, {"frequency_cm-1": 173, "symmetry": "Ag", "allowed_in": "Raman", "gruneisen_parameter": 1.77, "slope_cm-1_per_GPa": 2.2, "kinetic_energy_and_motion": "Gd 93%"}, {"frequency_cm-1": 205, "symmetry": "Bu", "allowed_in": "infrared", "gruneisen_parameter": 1.96, "slope_cm-1_per_GPa": 2.8, "kinetic_energy_and_motion": "Gd 58%, O 42%"}, {"frequency_cm-1": 217, "symmetry": "Ag", "allowed_in": "Raman", "gruneisen_parameter": 1.23, "slope_cm-1_per_GPa": 1.9, "kinetic_energy_and_motion": "Gd 95%"}, {"frequency_cm-1": 239, "symmetry": "Au", "allowed_in": "infrared", "gruneisen_parameter": 2.89, "slope_cm-1_per_GPa": 4.8, "kinetic_energy_and_motion": "O 91%; stretches Gd–O"}, {"frequency_cm-1": 240, "symmetry": "Bu", "allowed_in": "infrared", "gruneisen_parameter": 1.96, "slope_cm-1_per_GPa": 3.3, "kinetic_energy_and_motion": "O 67%, Gd 33%"}, {"frequency_cm-1": 253, "symmetry": "Ag", "allowed_in": "Raman", "gruneisen_parameter": 0.75, "slope_cm-1_per_GPa": 1.3, "kinetic_energy_and_motion": "O 71%, Gd 29%"}, {"frequency_cm-1": 256, "symmetry": "Ag", "allowed_in": "Raman", "gruneisen_parameter": 2.06, "slope_cm-1_per_GPa": 3.7, "kinetic_energy_and_motion": "O 88%; stretches Gd–O"}, {"frequency_cm-1": 267, "symmetry": "Bu", "allowed_in": "infrared", "gruneisen_parameter": 2.4, "slope_cm-1_per_GPa": 4.5, "kinetic_energy_and_motion": "O 88%; stretches Gd–O"}, {"frequency_cm-1": 275, "symmetry": "Bu", "allowed_in": "infrared", "gruneisen_parameter": 1.58, "slope_cm-1_per_GPa": 3.1, "kinetic_energy_and_motion": "O 88%; stretches Gd–O"}, {"frequency_cm-1": 285, "symmetry": "Au", "allowed_in": "infrared", "gruneisen_parameter": 2.59, "slope_cm-1_per_GPa": 5.2, "kinetic_energy_and_motion": "O 98%; stretches Gd–O"}, {"frequency_cm-1": 289, "symmetry": "Bg", "allowed_in": "Raman", "gruneisen_parameter": 3.09, "slope_cm-1_per_GPa": 6.3, "kinetic_energy_and_motion": "O 96%; stretches Gd–O"}, {"frequency_cm-1": 342, "symmetry": "Au", "allowed_in": "infrared", "gruneisen_parameter": 1.64, "slope_cm-1_per_GPa": 3.9, "kinetic_energy_and_motion": "O 94%; stretches Gd–O"}, {"frequency_cm-1": 355, "symmetry": "Bu", "allowed_in": "infrared", "gruneisen_parameter": 1.89, "slope_cm-1_per_GPa": 4.7, "kinetic_energy_and_motion": "O 93%; stretches Gd–O"}, {"frequency_cm-1": 372, "symmetry": "Ag", "allowed_in": "Raman", "gruneisen_parameter": 1.79, "slope_cm-1_per_GPa": 4.7, "kinetic_energy_and_motion": "O 97%; stretches Gd–O"}, {"frequency_cm-1": 374, "symmetry": "Bg", "allowed_in": "Raman", "gruneisen_parameter": 1.45, "slope_cm-1_per_GPa": 3.8, "kinetic_energy_and_motion": "O 97%; stretches Gd–O"}, {"frequency_cm-1": 386, "symmetry": "Au", "allowed_in": "infrared", "gruneisen_parameter": 1.6, "slope_cm-1_per_GPa": 4.3, "kinetic_energy_and_motion": "O 97%; stretches Gd–O"}, {"frequency_cm-1": 394, "symmetry": "Bu", "allowed_in": "infrared", "gruneisen_parameter": 1.38, "slope_cm-1_per_GPa": 3.8, "kinetic_energy_and_motion": "O 98%; stretches Gd–O"}, {"frequency_cm-1": 403, "symmetry": "Ag", "allowed_in": "Raman", "gruneisen_parameter": 1.39, "slope_cm-1_per_GPa": 4.0, "kinetic_energy_and_motion": "O 98%; stretches Gd–O"}, {"frequency_cm-1": 404, "symmetry": "Bg", "allowed_in": "Raman", "gruneisen_parameter": 1.67, "slope_cm-1_per_GPa": 4.8, "kinetic_energy_and_motion": "O 97%; stretches Gd–O"}, {"frequency_cm-1": 416, "symmetry": "Au", "allowed_in": "infrared", "gruneisen_parameter": 1.73, "slope_cm-1_per_GPa": 5.0, "kinetic_energy_and_motion": "O 97%; stretches Gd–O"}, {"frequency_cm-1": 419, "symmetry": "Bg", "allowed_in": "Raman", "gruneisen_parameter": 1.45, "slope_cm-1_per_GPa": 4.3, "kinetic_energy_and_motion": "O 99%; stretches Gd–O"}, {"frequency_cm-1": 436, "symmetry": "Ag", "allowed_in": "Raman", "gruneisen_parameter": 0.89, "slope_cm-1_per_GPa": 2.7, "kinetic_energy_and_motion": "O 96%; stretches Gd–O"}, {"frequency_cm-1": 440, "symmetry": "Bu", "allowed_in": "infrared", "gruneisen_parameter": 1.37, "slope_cm-1_per_GPa": 4.2, "kinetic_energy_and_motion": "O 97%; stretches Gd–O"}, {"frequency_cm-1": 473, "symmetry": "Ag", "allowed_in": "Raman", "gruneisen_parameter": 1.39, "slope_cm-1_per_GPa": 4.6, "kinetic_energy_and_motion": "O 99%; stretches Gd–O"}, {"frequency_cm-1": 512, "symmetry": "Bu", "allowed_in": "infrared", "gruneisen_parameter": 1.18, "slope_cm-1_per_GPa": 4.3, "kinetic_energy_and_motion": "O 99%; stretches Gd–O"}, {"frequency_cm-1": 543, "symmetry": "Bu", "allowed_in": "infrared", "gruneisen_parameter": 0.83, "slope_cm-1_per_GPa": 3.2, "kinetic_energy_and_motion": "O 99%; stretches Gd–O"}, {"frequency_cm-1": 574, "symmetry": "Bu", "allowed_in": "infrared", "gruneisen_parameter": 1.08, "slope_cm-1_per_GPa": 4.4, "kinetic_energy_and_motion": "O 95%; stretches Gd–O"}, {"frequency_cm-1": 575, "symmetry": "Ag", "allowed_in": "Raman", "gruneisen_parameter": 1.22, "slope_cm-1_per_GPa": 4.9, "kinetic_energy_and_motion": "O 96%; stretches Gd–O"}, {"frequency_cm-1": 588, "symmetry": "Ag", "allowed_in": "Raman", "gruneisen_parameter": 1.09, "slope_cm-1_per_GPa": 4.5, "kinetic_energy_and_motion": "O 99%; stretches Gd–O"}], "bulk_modulus_GPa": 142, "percent_change_of_axes_for_1_percent_of_volume": {"a": 0.52, "b": 0.2, "c": 0.31}}, "measured": ["Measured: bulk modulus 114 GPa (powder, sonic resonance)."], "ground_state": {"method": "r²SCAN", "program": "dft", "energy_above_hull_meV_per_atom": 21, "magnetic_order": "antiferromagnetic"}, "notes_on_the_results": {"notes": ["A separate calculation of its harmonic spectrum, by frozen waves, found no imaginary mode at its own wavevectors.", "The remaining notes are on the crystal's structure and ground state.", "The crystal lies 21 meV per atom above another structure of this formula, a measured one (COD 4004084) in space group Ia-3."]}, "run_times": {"this_property": ["r²SCAN relaxation in a fixed cell, 9 runs (30 atoms, 108 k-points, spin-polarised): from 50 s (4 steps) to 87 s (5 steps) on 16 vCPUs (AMD EPYC), summing to 10 min.", "r²SCAN finite-difference Γ-point phonons with their ground state, 3 runs (30 atoms, 24 k-points, spin-polarised): 11 to 12 min each on 16 vCPUs (AMD EPYC), summing to 34 min.", "Together these used 12 vCPU-hours."]}}